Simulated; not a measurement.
{"formula": "Rb2HfBrCl5", "space_group": "I4mm", "property": "refractive index and optical absorption", "method": {"name": "r²SCAN+rVV10 by independent particles, moved to HSE06's gap, without excitons, local fields, phonons or spin–orbit coupling", "program": "dft", "known_error": "In our tests on 54 crystals with direct gaps over 1.2 eV, it missed the refractive index measured below the gap by 3% on average, while Abbe numbers were about a quarter too high, and absorption near the edge was often only half the measured."}, "notes": ["The onsets rest on HSE06's gap, which is too narrow in such halides, and leave out excitons, which lower a real edge and so take back part of that error. In our tests on five, that gap lay from 1.5 eV under the measured edge of absorption to 0.3 above it.", "The remaining notes are on the crystal's structure and ground state.", "The gap of a halide in r²SCAN+rVV10 is typically 25 to 35% too narrow, by our tests.", "With spin–orbit coupling a gap in r²SCAN+rVV10 is usually too narrow, so it needn't be nearer the real one than the gap without."], "caution": "Some of these results are doubtful; see the notes after them.", "structure": {"cell": {"a": 7.145, "c": 10.189}, "sites": [["Rb", "4b", 0, 0.5, 0], ["Hf", "2a", 0, 0, 0.2483], ["Br", "2a", 0, 0, 0.5051], ["Cl", "2a", 0, 0, 0.0083], ["Cl", "8c", 0.242, 0.242, 0.2512]], "relaxed_in": "r²SCAN+rVV10", "starting_structure": "a calculated one from the Alexandria database"}, "values": {"refractive_index_at_long_wavelengths": 1.78, "electronic_permittivity": 3.17, "refractive_index_at_589_nm": 1.81, "refractive_index_at_589_nm_by_polarisation": {"across c": 1.81, "along c": 1.83}, "birefringence_at_long_wavelengths": 0.017, "birefringence_at_589_nm": 0.021, "abbe_number": 31, "onset_of_direct_absorption_at_1_per_μm_eV": 4.91, "onset_above_band_gap_eV": 0.01, "onset_of_direct_absorption_at_10_per_μm_eV": 5.27, "direct_absorption_at_589_nm_per_μm": 0, "efficiency_of_an_ideal_solar_cell_0.5_μm_thick_by_direct_absorption_percent": 0.0}, "ground_state": {"method": "r²SCAN+rVV10", "program": "dft", "energy_above_hull_meV_per_atom": 3, "magnetic_order": "none"}, "notes_on_the_results": {"notes": ["Every transition is moved up by 0.85 eV, which makes the least direct gap 4.90 eV, as in HSE06. That is also its band gap.", "The transition across r²SCAN+rVV10's least direct gap, at Γ, is weak: its Kane energy 2|p|²/m is 0.38 eV, as a mean over polarisations (0.00 across c and 1.1 along c). Several states lie at each end, and the Kane energy is summed over those at one end. The first transition at that point whose mean Kane energy is 1 eV or more lies 0.32 eV higher.", "Some polarisation reaches 1 per μm at 4.90 eV, and at 5.07 eV all of them do, a spread of 0.17 eV. By axis, it is first reached at 5.07 eV across c and 4.90 eV along c.", "Up to 12 eV, the mean ε₂, smoothed by 0.1 eV, has peaks of 3.7 at 6.2 eV, 4.5 at 10.1 eV and 3.6 at 11.3 eV.", "Spin–orbit coupling, which is left out, narrows the least direct gap by 0.19 eV, and may move the onsets by as much."]}, "run_times": {"this_property": ["HSE06 single point with band energies (9 atoms, 3×3×3 k-mesh, bands at 5 k-points): 23 s on 16 vCPUs (Intel Xeon).", "r²SCAN+rVV10 single point with independent-particle optics (9 atoms, 75 k-points, 95 bands, k·p interpolation between the k-points): 25 s on 4 vCPUs (AMD EPYC).", "r²SCAN+rVV10 single point with independent-particle optics (9 atoms, 75 k-points, 1 k-point for the optics, 28 empty bands): 12 s on 4 vCPUs (AMD EPYC).", "Together these used 8.6 vCPU-minutes."]}}